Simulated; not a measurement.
{"subject": "Diffusion of one Gd adatom on Ag(111)", "series": ["Adatoms on Ag(111), in which the adatom changes", "Gd adatoms on metals' close-packed faces, in which the substrate's metal changes"], "substrate": "The cell has Ag₆₄ and one adatom, in 11.53 × 11.53 Å at 60°, and is 22.6 Å high. It was cut from the fcc crystal (a = 4.077 Å in r²SCAN+rVV10), with close-packed rows along x, and its lowest 32 atoms are held. The clean slab was relaxed in each semilocal method, also from one random shake, which found nothing lower by over 0.02 eV. No other reconstruction was tried, whatever the real face does.", "method": {"r²SCAN+rVV10": "Plane-wave PAW in the DFT code, with a cutoff of 450 eV (the middle of a smooth one), 3 × 3 k-points centred on Γ, Gaussian smearing of 0.15 eV extrapolated to zero, and a dipole correction. Spin is collinear, with a free moment. Each site and saddle is converged to 0.03 eV/Å on DFT's own forces, and each saddle's DFT curvature along its path is negative or nearly zero, unless a doubt says otherwise. Forces had an SCF tolerance of 1e-6 eV an atom, which is looser than the default. Each energy had the default, and the program's search for lower electronic states.", "PBEsol": "Converged in the same way at its own lattice constant (-0.6%), with a cutoff of 420 eV. r²SCAN+rVV10's points didn't give its barriers, so it had a search of its own, from those paths.", "RPBE": "Converged in the same way at its own lattice constant (+3.3%), with a cutoff of 420 eV. r²SCAN+rVV10's points didn't give its barriers, so it had a search of its own, from those paths.", "search": "The learned potential PET-MAD-S v1.6.0, corrected to this case's 19 r²SCAN+rVV10 points, proposed the structures. From 6 unlike places it found 2 sites and traced 1 path between sites, and 6 exchanges with one surface atom, of which DFT followed the lowest if it came within about 0.6 eV of the hops. Every energy here is DFT's, but which sites a saddle joins, and the stability of each point in other directions, rest on that corrected potential. An exchange that DFT didn't follow can still end far below the adatom's lowest site.", "left_out": "The energies have no zero-point or thermal part, and no spin–orbit coupling. The cell is neutral, and the surface has no defects but those named."}, "known_errors": ["Against 87 measured barriers on flat faces, mostly of metals, r²SCAN+rVV10's median error is 26% (0.08 eV), more often too high than too low, which misses our mark of 20%. Between cases that share an adatom or a substrate and differ by over 0.1 eV, it has the right order in 169 of 186 pairs, with a mean error of 47% of the mean difference. The measurements have errors too, and those of different laboratories sometimes differ severalfold. On the 67 that all three have, the median errors are 25% in r²SCAN+rVV10, 26% in PBEsol and 19% in RPBE.", "Against 26 measured adsorption energies of metal atoms, nearly all on metals, r²SCAN+rVV10's median error is 26% (0.53 eV; always guessing the measured median gives 15%), and it binds too strongly in 21. That misses our mark of 10%.", "A harder search from other starts, begun on another potential, was made for 24 random cases of this sort. It changed none of 31 barriers by over 0.03 eV, and 2 more had a value in only one of the searches. Rearranged structures are only met by chance, and it met one over 0.1 eV below the usual search's lowest in 1 of those cases. In one its lowest site was 1.6 eV (20%) higher.", "In 15 random cases on flat metals, two more layers with a finer k-mesh and more vacuum changed barriers by a mean of 0.01 eV (2% of their mean size) and at most 0.03 eV, and adsorption energies by a mean of 0.04 eV (1% or less of their mean size) and at most 0.14 eV. In 1 case the larger cell gave no barrier. In one more the two cells' lowest sites were unlike structures, 2.8 eV apart.", "In 11 random cases on flat metals, a wider cell changed barriers by a mean of 0.01 eV (3% of their mean size) and at most 0.07 eV, and adsorption energies by a mean of 0.04 eV (1% of their mean size) and at most 0.11 eV. In one more the two cells' lowest sites were unlike structures, 1.1 eV apart."], "meanings": "An adsorption energy is from the clean slab and the free atom, and is negative where the atom binds. A barrier for hopping is the highest saddle on the lowest route that was found from the adatom's lowest site to a copy of it, less that site's energy. A structure counts as rearranged, and not as a site, if an atom of the slab has left its place, or if the adatom lies over 2 Å below where it would touch the slab from above (by covalent radii).", "energies_eV": {"barrier for hopping, in the easiest direction": {"r²SCAN+rVV10": 0.034, "PBEsol": 0.025, "RPBE": 0.009}, "adsorption energy": {"r²SCAN+rVV10": -3.222, "PBEsol": -3.339, "RPBE": -2.234}}, "agreement_between_methods": ["The barrier for hopping spans 0.025 eV among these 3 methods, or 110% of their mean size.", "The adsorption energy spans 1.105 eV among these 3 methods, or 38% of their mean size.", "They agree on the sign of each energy that more than one of them gives."], "rates_per_second": {"about": "At 25, 100, 250 and 400 °C, for crossing one copy of that saddle from the site that its barrier counts from, by transition-state theory with no tunnelling or recrossing. Every method takes r²SCAN+rVV10's prefactors, which treat the adatom alone, on a held slab, as a quantum harmonic oscillator. The prefactors haven't been checked against measurements, and an error of 0.1 eV in a barrier changes a rate 49-fold at 25 °C and 5.6-fold at 400 °C.", "hopping, in the easiest direction": {"prefactor": "1.1e12, 1.1e12, 1.1e12, 1.1e12 (from vibrations of 1.4, 1.4 and 3.0 THz at the site, and 1.7 and 3.1 THz across the saddle)", "note": "The barrier is under 3 kT from 25 °C in r²SCAN+rVV10, PBEsol and RPBE. The motion is then no longer by separate hops, and the rate is only a scale.", "r²SCAN+rVV10": "2.9e11, 3.8e11, 5.2e11, 6.2e11", "PBEsol": "4.2e11, 5.1e11, 6.4e11, 7.2e11", "RPBE": "7.8e11, 8.4e11, 9.1e11, 9.5e11", "fastest_over_slowest": "2.6, 2.2, 1.7, 1.5"}}, "routes_in_r²SCAN+rVV10": {"barrier for hopping, in the easiest direction": "Routes of this height span the whole plane. On the corrected potential one of them has 2 moves, of 1.7 and 1.6 Å, and advances by (1.4, 2.5) Å."}, "sites_and_saddles_in_r²SCAN+rVV10": {"lowest site": {"place": "an hcp hollow (above an atom of the second layer)", "nearest_neighbours_A": "3 Ag at 2.84", "height_over_the_clean_slab's_outermost_atom_A": 2.17, "most_displaced_atom_of_the_slab": "Ag, by 0.11 Å", "adatom's_Bader_charge_e": 1.23, "adatom's_Hirshfeld_moment_muB": 7.76, "cell's_moment_muB": 8.47, "change_in_the_work_function_eV": -1.3, "atoms_around_the_adatom_A": "Gd 0.00 0.00 0.00; Ag 0.00 -1.75 -2.23; Ag -1.51 0.87 -2.23; Ag 1.51 0.87 -2.23; Ag 0.00 3.29 -2.13; Ag -2.85 -1.65 -2.13; Ag 2.85 -1.65 -2.13"}, "saddle of the hop": {"energy_over_the_lowest_site_eV": 0.034, "place": "a bridge", "nearest_neighbours_A": "1 Ag at 2.78, 1 Ag at 2.79, 1 Ag at 3.13, 1 Ag at 3.28", "height_over_the_clean_slab's_outermost_atom_A": 2.17, "most_displaced_atom_of_the_slab": "Ag, by 0.18 Å", "adatom's_Bader_charge_e": 1.23, "adatom's_Hirshfeld_moment_muB": 7.76, "cell's_moment_muB": 8.46, "change_in_the_work_function_eV": -1.29, "adatom's_rough_share_of_the_motion_along_the_path": 0.87, "atoms_around_the_adatom_A": "Gd 0.00 0.00 0.00; Ag -0.89 -1.29 -2.30; Ag 0.68 1.42 -2.30; Ag 2.02 -1.16 -2.10; Ag -2.20 1.28 -2.07; Ag 0.63 -3.68 -2.14; Ag 3.50 1.31 -2.14"}, "other site 1": {"energy_over_the_lowest_site_eV": 0.008, "place": "an fcc hollow (above no atom of the second layer)", "nearest_neighbours_A": "2 Ag at 2.83, 1 Ag at 2.89", "height_over_the_clean_slab's_outermost_atom_A": 2.19, "most_displaced_atom_of_the_slab": "Ag, by 0.12 Å", "adatom's_Bader_charge_e": 1.22, "adatom's_Hirshfeld_moment_muB": 7.79, "cell's_moment_muB": 8.51, "change_in_the_work_function_eV": -1.3, "atoms_around_the_adatom_A": "Gd 0.00 0.00 0.00; Ag 1.38 -0.96 -2.28; Ag -0.14 1.67 -2.28; Ag -1.61 -0.93 -2.21; Ag 2.72 1.57 -2.13; Ag -2.99 1.58 -2.14; Ag -0.13 -3.38 -2.14"}}, "in_the_other_searches": {"PBEsol": {"lowest site": {"place": "an hcp hollow (above an atom of the second layer)", "nearest_neighbours_A": "1 Ag at 2.82, 2 Ag at 2.83", "size_of_the_adatom's_moment_muB": 6.93}, "saddle of the easiest hop": {"place": "a bridge", "nearest_neighbours_A": "2 Ag at 2.77, 1 Ag at 3.12, 1 Ag at 3.31", "size_of_the_adatom's_moment_muB": 6.92}}, "RPBE": {"lowest site": {"place": "an hcp hollow (above an atom of the second layer)", "nearest_neighbours_A": "3 Ag at 2.93", "size_of_the_adatom's_moment_muB": 6.94}, "saddle of the easiest hop": {"place": "0.2 Å from a bridge", "nearest_neighbours_A": "2 Ag at 2.89, 1 Ag at 3.18, 1 Ag at 3.45", "size_of_the_adatom's_moment_muB": 6.94}}}, "clean_surface": {"work_function_eV": {"r²SCAN+rVV10": 4.53, "PBEsol": 4.61, "RPBE": 4.25}, "top_layer's_d_band_centre_from_the_Fermi_level_eV": {"r²SCAN+rVV10": {"Ag": -4.45}}}, "free_atom": {"moment_muB": {"r²SCAN+rVV10": 8.0, "PBEsol": 6.8, "RPBE": 6.8}, "note": "Each is that method's lowest state, while the real atom has 8 unpaired electrons (by ASE's table)."}, "run_times": ["r²SCAN+rVV10 relaxation of a bulk metal in the DFT code (1 atoms): 8 s on 8 vCPUs (AMD EPYC).", "r²SCAN+rVV10 relaxation of a clean slab (64 atoms): 305 s on 16 vCPUs (AMD EPYC).", "search for sites and paths on the learned potential PET-MAD-S v1.6.0 (65 atoms): 326 s on 8 vCPUs (AMD EPYC).", "r²SCAN+rVV10 single points that steer the search in the DFT code, 4 runs (65 atoms): 99 to 181 s each on 16 vCPUs (AMD EPYC).", "search for sites and paths on the learned potential PET-MAD-S v1.6.0, corrected to the DFT points so far, 13 runs (65 atoms): 62 to 415 s each on 8 vCPUs (AMD EPYC, Intel Xeon).", "r²SCAN+rVV10 points that settle a minimum, and its search for lower states, in the DFT code, 2 runs (65 atoms): 559 to 712 s each on 16 vCPUs (AMD EPYC).", "r²SCAN+rVV10 points that settle a saddle, and its search for lower states, in the DFT code (65 atoms): 926 s on 16 vCPUs (AMD EPYC).", "r²SCAN+rVV10 single point of a clean slab, with the search for lower states, in the DFT code (64 atoms): 282 s on 16 vCPUs (AMD EPYC).", "r²SCAN+rVV10 states of a free atom in the DFT code (1 atoms): 236 s on 8 vCPUs (AMD EPYC).", "r²SCAN+rVV10 single points for the adatom's vibrations in the DFT code, 2 runs (65 atoms): 454 to 478 s each on 16 vCPUs (AMD EPYC).", "PBEsol relaxation of a bulk metal in the DFT code (1 atoms): 8 s on 8 vCPUs (AMD EPYC).", "PBEsol relaxation of a clean slab, 2 runs (64 atoms): 17 to 150 s each on 16 vCPUs (AMD EPYC).", "PBEsol single point of a clean slab, with the search for lower states, in the DFT code (64 atoms): 175 s on 16 vCPUs (AMD EPYC).", "PBEsol states of a free atom in the DFT code (1 atoms): 23 s on 8 vCPUs (AMD EPYC).", "PBEsol points that settle a saddle, and its search for lower states, in the DFT code, 2 runs (65 atoms): 308 to 433 s each on 16 vCPUs (AMD EPYC).", "PBEsol points that settle a minimum, and its search for lower states, in the DFT code, 3 runs (65 atoms): 216 to 332 s each on 16 vCPUs (AMD EPYC).", "RPBE relaxation of a bulk metal in the DFT code (1 atoms): 8 s on 8 vCPUs (AMD EPYC).", "RPBE relaxation of a clean slab, 2 runs (64 atoms): 17 to 169 s each on 16 vCPUs (AMD EPYC).", "RPBE single point of a clean slab, with the search for lower states, in the DFT code (64 atoms): 179 s on 16 vCPUs (AMD EPYC).", "RPBE states of a free atom in the DFT code (1 atoms): 18 s on 8 vCPUs (AMD EPYC).", "RPBE points that settle a saddle, and its search for lower states, in the DFT code, 5 runs (65 atoms): 857 to 1,534 s each on 16 vCPUs (AMD EPYC).", "RPBE points that settle a minimum, and its search for lower states, in the DFT code, 4 runs (65 atoms): 433 to 612 s each on 16 vCPUs (AMD EPYC).", "RPBE single points that steer the search in the DFT code, 2 runs (65 atoms): 178 to 253 s each on 16 vCPUs (AMD EPYC)."]}